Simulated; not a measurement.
{"formula": "MnPd2Ag", "space_group": "P4/mmm", "property": "relaxed structure and formation energy", "method": {"name": "r²SCAN", "program": "dft", "known_error": "On magnetic metals in our tests, it missed measured formation enthalpies by 0.08 eV per atom and volumes by 2% on average. Its competing phases and elements may have used any of our builds. Put on one zero, their energies agreed within 0.13 meV per atom in nine of ten, but about one magnetic run in fifty ended in another state."}, "notes": ["A learned potential took the relaxation's first steps, and DFT finished it. No distortion of lower symmetry was looked for, except any that an order of spins or orbitals brings, so the crystal may be unstable against one.", "The hull is built from a list of measured and predicted phases of these elements, in the same method. Most of those were relaxed by a learned potential and then loosely by DFT, which in a few left the potential's cell as it was.", "In our tests the cohesive energies of 22 transition metals missed by 0.4 eV per atom on average, and a compound carries its elements' errors in proportion.", "The states at the Fermi level are averaged over about 0.1 eV.", "The formation energy is relative to antiferromagnetic δ-Mn (lower in r²SCAN than its usual form), fcc Pd (ferromagnetic in r²SCAN, unlike the real metal; the moments lower that metal by about 10 meV per Pd atom) and fcc Ag.", "r²SCAN can give a metal moments that are too large, or that the real one lacks, and can choose the wrong order."], "values": {"formation_energy_eV_per_atom": -0.311, "energy_above_hull_meV_per_atom": 35, "cohesive_energy_eV_per_atom": 3.89, "band_gap_eV": 0.0, "states_at_fermi_level_per_eV_per_atom": 0.27, "unenhanced_sommerfeld_coefficient_mJ_per_K2_per_mol_of_atoms": 0.63, "density_g_per_cm3": 10.09, "volume_Å3_per_atom": 15.45, "magnetic_order": "ferromagnetic", "kind_of_order_is_decided_in_this_method": true, "net_moment_μB_per_formula_unit": 4.6, "dimensions_of_bonding": 3, "is_polar": false, "nearest_neighbours_Å": {"Mn–Pd": 2.76, "Pd–Ag": 2.76}, "neighbours": {"Mn": "8 Pd at 2.76 Å and 4 Ag at 2.89 Å [cuboctahedron]", "Pd": "4 Mn at 2.76 Å, 4 Ag at 2.76 Å and 4 Pd at 2.89 Å [cuboctahedron]", "Ag": "8 Pd at 2.76 Å and 4 Mn at 2.89 Å [cuboctahedron]"}, "shortest_distances_of_other_pairs_Å": {"Mn–Mn": 3.7, "Ag–Ag": 3.7}, "lowest_mixture_of_other_formulas": [{"formula": "MnPd2", "space_group": "Pnma", "share_of_atoms": 0.4, "formation_energy_eV_per_atom": -0.454, "structure_is_from": "the Materials Project"}, {"formula": "PdAg3", "space_group": "P4/mmm", "share_of_atoms": 0.333, "formation_energy_eV_per_atom": -0.075, "structure_is_by_analogy": true}, {"formula": "Mn7Pd9", "space_group": "I4/mmm", "share_of_atoms": 0.267, "formation_energy_eV_per_atom": -0.521, "structure_is_from": "the Materials Project"}], "energy_above_that_mixture_meV_per_atom": 35}, "structure": {"cell": {"a": 4.087, "c": 3.702}, "sites": [["Mn", "1a", 0, 0, 0], ["Pd", "2e", 0, 0.5, 0.5], ["Ag", "1c", 0.5, 0.5, 0]], "relaxed_in": "r²SCAN", "before_relaxation": {"source": "a calculated one from the Alexandria database", "space_group": "P4/mmm", "cell": {"a": 4.096, "c": 3.755}, "sites": [["Mn", "1a", 0, 0, 0], ["Pd", "2e", 0, 0.5, 0.5], ["Ag", "1c", 0.5, 0.5, 0]]}}, "notes_on_the_results": {"notes": ["Another structure of this formula, one built by analogy with a form of MnPd₂Au, in space group Fm-3m, lies 25 meV per atom above the crystal."]}, "run_times": {"relaxation_and_ground_state": ["The learned potential PET-OMat, first guess at the structure, which DFT may not use (4 atoms): 13 s on 4 vCPUs (Intel Xeon).", "r²SCAN single point, 12 runs (spin-polarised): from 6 s (4 atoms, 686 k-points, light settings) to 20 s (8 atoms, 384 k-points, light settings) on 4 vCPUs (AMD EPYC), summing to 2.3 min.", "r²SCAN single point, 6 runs (spin-polarised): from 11 s (16 atoms, 196 k-points, light settings) to 71 s (16 atoms, 832 k-points) on 16 vCPUs (AMD EPYC), summing to 2.5 min.", "r²SCAN relaxation (4 atoms, 588 k-points, spin-polarised, 5 steps): 15 s on 4 vCPUs (AMD EPYC).", "r²SCAN relaxation, 2 runs (spin-polarised): 17 s (4 atoms, 3,328 k-points, 6 steps) and 44 s (8 atoms, 1,664 k-points, 5 steps) on 16 vCPUs (AMD EPYC).", "r²SCAN single point with band energies (4 atoms, 3,328 k-points, bands at 295 k-points, spin-polarised): 12 s on 16 vCPUs (AMD EPYC).", "Together these used 70 vCPU-minutes."]}}